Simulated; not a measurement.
{"formula": "Pt4Zn4Ga3", "space_group": "Immm", "property": "relaxed structure and formation energy", "method": {"name": "r²SCAN", "program": "our DFT code", "known_error": "On alloys and other crystals with few anions or none in our tests, it missed measured formation enthalpies by 0.05 eV per atom and volumes by 1.5% on average. Its competing phases and elements may have used any of our builds. Put on one zero, their energies agreed within 0.13 meV per atom in nine of ten, but about one magnetic run in fifty ended in another state."}, "notes": ["A learned potential took the relaxation's first steps, and DFT finished it. No distortion of lower symmetry was looked for, except any that an order of spins or orbitals brings, so the crystal may be unstable against one.", "The values with spin–orbit coupling rest on a further run, with no atom moved. All the others leave it out. In our tests on six compounds, our DFT code and VASP differed by 0.01 eV per atom on average in the coupling's effect on the formation energy.", "The hull is built from a list of measured and predicted phases of these elements, in the same method. Most of those were relaxed by a learned potential and then loosely by DFT, which in a few left the potential's cell as it was.", "In our tests the cohesive energies of 22 transition metals missed by 0.4 eV per atom on average, and a compound carries its elements' errors in proportion.", "The states at the Fermi level are averaged over about 0.1 eV.", "A label such as Pt1 counts that element's sites, in the structure's order.", "The formation energy is relative to fcc Pt, hcp Zn and α-Ga.", "Our list of phases has no other structure of this formula, so none was compared."], "values": {"formation_energy_eV_per_atom": -0.469, "energy_above_hull_meV_per_atom": 116, "cohesive_energy_eV_per_atom": 3.84, "band_gap_eV": 0.0, "states_at_fermi_level_per_eV_per_atom": 0.37, "unenhanced_sommerfeld_coefficient_mJ_per_K2_per_mol_of_atoms": 0.88, "density_g_per_cm3": 12.15, "volume_Å3_per_atom": 15.55, "magnetic_order": "none", "formation_energy_with_spin_orbit_eV_per_atom": -0.447, "band_gap_with_spin_orbit_eV": 0.0, "states_at_fermi_level_with_spin_orbit_per_eV_per_atom": 0.34, "dimensions_of_bonding": 3, "is_polar": false, "nearest_neighbours_Å": {"Pt–Ga": 2.55, "Pt–Zn": 2.6}, "neighbours": {"Pt1": "6 Ga (2 at 2.55 and 4 at 2.69 Å), 2 Zn at 2.63 Å and 2 Pt at 2.80 Å", "Pt2": "2 Ga at 2.56 Å, 6 Zn (4 at 2.60 and 2 at 2.68 Å) and 2 Pt at 2.80 Å", "Zn": "4 Pt (2 at 2.60, 1 at 2.63 and 1 at 2.68 Å), 5 Zn (2 at 2.80, 1 at 2.95 and 2 at 3.11 Å) and 4 Ga (2 at 3.09 and 2 at 3.26 Å)", "Ga1": "4 Pt at 2.55 Å, 2 Ga at 2.80 Å and 8 Zn at 3.26 Å", "Ga2": "6 Pt (2 at 2.56 and 4 at 2.69 Å), 3 Ga (1 at 2.75 and 2 at 2.80 Å) and 4 Zn at 3.09 Å"}, "lowest_mixture_of_other_formulas": [{"formula": "Pt7Zn12", "space_group": "Pbam", "share_of_atoms": 0.518, "formation_energy_eV_per_atom": -0.542, "structure_is_from": "the Materials Project"}, {"formula": "PtGa2", "space_group": "Fm-3m", "share_of_atoms": 0.3, "formation_energy_eV_per_atom": -0.63, "structure_is_from": "the Materials Project"}, {"formula": "Pt2ZnGa2", "space_group": "P-3m1", "share_of_atoms": 0.182, "formation_energy_eV_per_atom": -0.633, "structure_is_from": "Alexandria"}], "energy_above_that_mixture_meV_per_atom": 116}, "structure": {"cell": {"a": 2.798, "b": 7.948, "c": 15.376}, "sites": [["Pt", "4g", 0, 0.2321, 0], ["Pt", "4i", 0, 0, 0.2287], ["Zn", "8l", 0, 0.3142, 0.1659], ["Ga", "2c", 0.5, 0.5, 0], ["Ga", "4j", 0.5, 0, 0.0896]], "relaxed_in": "r²SCAN", "before_relaxation": {"source": "a calculated one from the Alexandria database", "space_group": "Immm", "cell": {"a": 2.844, "b": 7.706, "c": 15.999}, "sites": [["Pt", "4g", 0, 0.2207, 0], ["Pt", "4i", 0, 0, 0.2305], ["Zn", "8l", 0, 0.318, 0.1613], ["Ga", "2c", 0.5, 0.5, 0], ["Ga", "4j", 0.5, 0, 0.0952]]}}, "notes_on_the_results": {"notes": ["No lower state came from starting with parallel or opposed spins."]}, "run_times": {"relaxation_and_ground_state": ["The learned potential PET-MAD, first guess at the structure, which DFT may not use (11 atoms): 14 s on 4 vCPUs (AMD EPYC).", "Our DFT code, r²SCAN single point, 8 runs (11 atoms): from 6 s (240 k-points, light settings) to 47 s (324 k-points, light settings) on 4 vCPUs, summing to 2.7 min.", "Our DFT code, r²SCAN single point, 5 runs: from 10 s (11 atoms, 648 k-points) to 27 s (22 atoms, 162 k-points, spin-polarised, light settings) on 16 vCPUs, summing to 94 s.", "Our DFT code, r²SCAN relaxation, 2 runs (11 atoms): 7 s (225 k-points, 5 steps) and 26 s (648 k-points, 8 steps) on 16 vCPUs (AMD EPYC).", "Our DFT code, r²SCAN single point with band energies (11 atoms, 320 k-points, bands at 233 k-points): 13 s on 16 vCPUs (AMD EPYC).", "Our DFT code, r²SCAN single point with density of states (11 atoms, 144 k-points, 1,152-point k-mesh for the density of states): 9 s on 16 vCPUs (AMD EPYC).", "Our DFT code, r²SCAN+SOC single point with density of states (11 atoms, 144 k-points, 1,152-point k-mesh for the density of states): 30 s on 16 vCPUs (AMD EPYC).", "Together these used 59 vCPU-minutes."]}}